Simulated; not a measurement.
{"formula": "Na2Cu(NO3)4", "space_group": "P2_1/c", "property": "barrier to an ion's migration", "of": {"ion": "Na", "charge": 1, "mechanism": "vacancy", "path": "the easiest that leads in all three directions"}, "method": {"name": "r²SCAN in a supercell, on paths from nudged elastic bands in the learned potential PET-OMat", "program": "The DFT code, with UPET 0.3.1 and ASE 3.30 for the paths", "known_error": "For vacancies of singly charged cations in eleven crystals in our tests, plain r²SCAN missed measured barriers by 0.1 eV on average, and at worst by 0.3 eV; none of those tests was on a magnet."}, "notes": ["The barrier is the least energy, above the lowest form of one isolated vacancy, at which the hops that were found join into one network in three directions. The energy to make the vacancy, its binding to other defects, and zero-point motion are left out.", "The supercell has 76 atoms and repeats every 10.4 Å, with the crystal's lattice held. The vacancy is made by removing Na⁺, against a uniform background charge, so no polaron goes with it.", "The potential's own figures and the size corrections come from structures that the learned potential PET-OMat relaxed and DFT didn't. The potential was trained on PBE, and has no notion of charge.", "Each energy has its own size correction, for the strain between the defect and its periodic copies, which the potential finds in a cell of 304 atoms. By a sum over point charges, the charge's interaction with its copies makes the barrier too high by about 0.5 eV divided by the static permittivity, which wasn't calculated.", "The search follows a limited number of forms and hops, and can miss a lower path.", "Fixed settings of the search for hops, unless a run says otherwise: BFGS relaxes the defect's forms to 0.015 eV/Å or for 150 steps, whichever comes first. Each hop is first relaxed halfway along, in up to 5 of the roomiest ways past the atoms in between. Only hops that may bear on a barrier, and a few more, get a band, by one of those ways. Another way gets one only if its middle lies below that band's top, so a lower way can be missed. A band starts with 5 to 9 images between its ends, and has springs of 1 eV/Å² and the improved tangent. FIRE moves it to 0.3 eV/Å or for 25 steps, and then, with its top image climbing and looser limits for the others, to 0.04 eV/Å or for 80 steps. A band that passes a resting place is split there. A top image that hasn't settled is then moved on its own, by BFGS. A hop is given up if its ends relax to other places, if over 0.12 eV/Å is left on its top image, or if an atom jumps over 2.2 Å between images. In a larger cell BFGS relaxes each form and saddle to 0.01 eV/Å or for 110 steps, with a saddle kept from moving along its unstable mode, or along its band if none is found. It counts as lost there if its fastest atom's distance to one of its 4 nearest neighbours changes by over 0.3 Å. Any band still running 120 minutes into the search is stopped, and so is any relaxation at 180 minutes.", "Fixed settings of the denser bands in PET-OMat: up to 12 hops that still have no saddle, and may decide the easiest path or the barrier that was asked for, get such bands from two starts, and keep the lower. Those have 7 to 35 images between their ends, whatever number the run has set, and springs of 5 eV/Å². FIRE moves them whole for up to 250 steps, and only then do their top images climb, by BFGS. They are given up 220 minutes into the search, and in this potential the search's other two limits on time are 180 minutes longer than usual.", "Fixed settings of DFT's correction of a hop: it takes up to 10 quasi-Newton steps, which start from the potential's force constants and move no atom over 0.2 Å. They end once the next is predicted to change the energy by under 0.02 eV, or 0.06 after the last that is allowed, and that change is added. A saddle whose first forces reach 0.15 eV/Å (rms) is also tested by a step off it, if any step is left.", "The remaining notes are on the crystal's structure and ground state.", "r²SCAN can choose the wrong magnetic order, or give one to a crystal that really has none."], "caution": "Some of these results are doubtful; see the notes after them.", "values": {"barrier_in_all_three_directions_eV": 0.61, "hops_calculated_in_DFT": [{"between": "two Na sites", "length_Å": 4.54, "saddle_above_the_lowest_form_eV": 0.43}, {"between": "two Na sites", "length_Å": 3.81, "saddle_above_the_lowest_form_eV": 0.47}, {"between": "two Na sites", "length_Å": 5.53, "saddle_above_the_lowest_form_eV": 0.61}], "neighbours_of_the_moving_ion": {"at_the_limiting_saddle": "4 O at 2.23 to 2.51 Å, 1 more O at 2.80 Å and 3 N at 2.82 to 2.94 Å", "nearest_other_atom_there": "O at 2.96 Å", "nearest_O_there_had_they_not_moved": "1.79 to 2.54 Å", "nearest_O_when_it_is_on_its_lattice_site": "6 at 2.36 to 2.51 Å"}, "size_correction_in_the_barrier_eV": -0.03, "by_the_learned_potential_alone": {"barrier_in_all_three_directions_eV": 0.54, "energies_along_the_limiting_hop_without_size_correction_eV": [0.01, 0.11, 0.37, 0.46, 0.42, 0.4, 0.47, 0.57, 0.34, 0.1, 0.0], "limiting_hop_bows_by_Å": 0.8}}, "structure": {"cell": {"a": 6.989, "b": 7.705, "c": 8.946, "beta": 91.17}, "sites": [["Na", "4e", 0.2784, 0.0638, 0.3855], ["Cu", "2a", 0, 0, 0], ["N", "4e", 0.1428, 0.1019, 0.7276], ["N", "4e", 0.3043, 0.7118, 0.5608], ["O", "4e", 0.0466, 0.5251, 0.1886], ["O", "4e", 0.1494, 0.1453, 0.8675], ["O", "4e", 0.1678, 0.6992, 0.4626], ["O", "4e", 0.2348, 0.1916, 0.6411], ["O", "4e", 0.3252, 0.5971, 0.6554], ["O", "4e", 0.4083, 0.6588, 0.0535]], "relaxed_in": "r²SCAN", "starting_structure": "a calculated one from the Materials Project"}, "ground_state": {"method": "r²SCAN", "program": "dft", "energy_above_hull_meV_per_atom": 0, "magnetic_order": "ferromagnetic", "kind_of_order_is_decided_in_this_method": false}, "notes_on_the_results": {"notes": ["In the potential, and before any correction for the cell's size, the limiting hop has a resting place on the way, 0.17 eV below the saddle.", "The supercell's net moment is 4.0 μB with the vacancy at rest, and 4.0 at the saddle. Each was started from one pattern of spins, and other states of the spins or orbitals, which weren't searched, could shift the barrier.", "On the potential's vacancy and saddle, r²SCAN found forces of 0.26 eV/Å (rms). Relaxing them in r²SCAN moved atoms by up to 0.15 Å. That took 1 step for the vacancy and 2 steps for the saddle.", "Of 10 candidate hops, the potential has a finished band for 4. With no correction for the cell's size, it has the limiting hop's top at 0.57 eV. The lowest hop that this calculation left to the potential is one of 5.31 Å in the bc plane, with its top at 0.95 eV. Those with no finished band include one of 6.99 Å along a, whose roughly relaxed middle lies at 1.09 eV.", "The easiest path, which crosses the crystal along a, takes 0.47 eV, by a calculation that rests partly on structures which only the potential relaxed.", "To the potential this lattice is squeezed, with a mean pressure of 1.9 GPa, which can shift its own values. PET-OMat takes no spins as input, and learned mostly from parallel ones.", "In the supercell the potential has 0.55 eV for the saddle that limits its own easiest path, and on the same structures, with no atom moved, a second potential, MACE-MPA-0, has 0.65 eV.", "The remaining notes are on the crystal's structure and ground state.", "The magnetic order is undecided, since the lowest states are too close to rank with confidence.", "The gap depends on the order: in r²SCAN and on the same k-points, another state, with opposed spins and no net moment, has a gap that is 0.05 eV wider.", "Without a U, the gap in r²SCAN of a compound with moments on an open d shell can be several times too narrow."]}, "run_times": {"this_property": ["The learned potential PET-OMat, relaxations and nudged elastic bands for a vacancy's hops, then single points of the smaller cell in MACE-MPA-0 (75 atoms, at least 4 paths, minima and saddles relaxed again with 303 atoms): 8.4 min on 16 vCPUs (Intel Xeon).", "The learned potential PET-OMat, finite-difference Hessian to precondition DFT's steps, 4 runs (75 atoms): 74 s each on 4 vCPUs (AMD EPYC), summing to 4.9 min.", "r²SCAN single point, 14 runs (75 atoms, 1 k-point, spin-polarised, charged cell): 22 to 85 s each on 4 vCPUs, summing to 9.2 min.", "Together these used 3.2 vCPU-hours."]}}